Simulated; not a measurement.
{"material": "amorphous Zn₆₂In₃₈ oxide", "nominal_atomic_percent": {"In": 17.35, "O": 54.34, "Zn": 28.31}, "how_its_cells_were_made": "The learned potential PET-MAD-S 1.6 cooled 6 melts of about 102 atoms (starting temperature 2900 to 3400 K) at 63 to 590 K/ps, with its pressure corrected to DFT's, to 45% of their starting temperature, and then to 300 K in a few ps. VASP, in r²SCAN+rVV10 without spin, then relaxed each glass's atoms and volume at 0 K. Springs kept the hot anions from pairing. So fast a quench leaves more disorder than a real glass has, and the composition may really crystallise or unmix.", "cell": "Number 3 of 6. One cell's values scatter about the glass's.", "atoms_in_the_cell": {"In": 18, "O": 56, "Zn": 29}, "structure": {"method": "A learned potential's quench, last relaxed in r²SCAN+rVV10 by our DFT code.", "cubic_cell_side_angstrom": 10.943, "positions_angstrom": {"In": [[4.2, 1.8, 10.78], [9.09, 3.52, 4.43], [10.53, 0.75, 6.82], [10.0, 6.55, 5.04], [4.94, 8.04, 7.49], [9.46, 3.35, 9.29], [4.22, 4.38, 8.41], [8.23, 0.52, 4.03], [5.0, 10.37, 1.88], [2.31, 6.6, 2.34], [10.77, 8.58, 7.81], [2.48, 1.45, 5.61], [5.21, 10.86, 5.1], [7.75, 9.09, 6.22], [9.51, 5.92, 1.84], [2.03, 9.03, 4.85], [7.25, 5.45, 7.12], [6.47, 5.5, 3.38]], "O": [[3.88, 9.89, 3.76], [8.89, 9.31, 4.38], [3.21, 3.07, 1.11], [5.87, 4.33, 1.85], [0.0, 2.14, 10.39], [1.21, 7.38, 8.84], [6.69, 8.99, 8.24], [6.04, 9.11, 0.58], [10.12, 3.81, 2.45], [2.57, 4.73, 3.31], [0.52, 7.71, 6.0], [1.09, 10.8, 5.5], [5.74, 8.74, 5.66], [5.57, 2.96, 7.2], [8.51, 5.61, 3.73], [9.08, 1.8, 7.99], [8.46, 7.03, 6.41], [1.58, 2.11, 3.77], [5.3, 3.76, 10.15], [3.26, 2.4, 8.94], [6.17, 7.48, 2.97], [3.37, 10.93, 0.74], [7.87, 3.8, 6.11], [1.05, 9.74, 3.06], [9.6, 0.69, 2.32], [3.91, 8.83, 9.21], [1.86, 7.88, 0.8], [2.7, 5.03, 6.75], [10.52, 6.02, 0.02], [10.81, 4.59, 5.19], [0.29, 4.26, 8.6], [9.31, 9.97, 7.28], [5.36, 5.08, 5.04], [7.65, 6.12, 0.62], [4.19, 6.58, 1.08], [8.24, 2.89, 0.09], [8.68, 0.02, 10.36], [5.89, 1.22, 1.09], [3.01, 8.44, 6.69], [9.48, 8.16, 9.45], [8.11, 4.95, 8.99], [5.64, 0.72, 9.44], [5.42, 6.07, 7.86], [9.06, 8.32, 1.74], [0.82, 10.48, 8.34], [3.05, 7.24, 4.19], [3.79, 0.18, 6.75], [6.54, 10.44, 3.31], [1.16, 2.23, 7.02], [2.99, 5.46, 9.82], [9.82, 1.55, 4.95], [7.28, 2.51, 3.84], [4.31, 1.96, 4.5], [0.11, 6.78, 3.13], [0.19, 9.91, 0.27], [7.07, 0.41, 5.94]], "Zn": [[4.71, 1.4, 7.91], [8.77, 6.49, 9.93], [5.54, 9.77, 9.8], [6.04, 7.24, 0.95], [10.42, 8.7, 3.07], [6.44, 2.58, 2.18], [10.74, 0.28, 9.89], [0.83, 3.93, 3.49], [8.26, 9.64, 9.09], [1.4, 2.59, 9.07], [0.13, 8.0, 10.75], [2.65, 9.9, 8.04], [6.94, 4.43, 10.85], [7.59, 8.75, 2.94], [1.85, 9.9, 1.24], [5.78, 3.16, 5.24], [3.29, 2.73, 2.93], [3.24, 7.39, 10.37], [9.86, 2.32, 1.19], [0.3, 0.61, 3.63], [3.44, 5.38, 4.97], [4.77, 8.1, 4.09], [4.13, 4.7, 0.59], [7.45, 2.05, 7.02], [0.88, 4.14, 6.75], [7.22, 1.26, 10.52], [2.04, 6.8, 7.16], [1.07, 5.58, 9.77], [9.32, 10.13, 1.04]]}}, "density": {"method": "The volume that VASP's r²SCAN+rVV10 gave after the learned potential's quench.", "known_error": "It was 4% from the measured density (root mean square) in 45 oxide glasses and dense films.", "g_per_cm3": 6.16}, "thermal_conductivity": {"method": "Calculated by the harmonic theory of Allen and Feldman, in r²SCAN+rVV10 without spin, by our plane-wave PAW DFT code. That relaxed the cell's atoms again at its volume, to 0.003 eV/Å, and found its force constants by perturbation theory, at 500 eV and Γ. They were interpolated to 4×4×4 wavevectors, with the long-ranged forces of the Born charges. A mode's diffusivity sums its couplings to the others by the heat flux, and we gave that sum's delta function a Gaussian's standard deviation of 0.92 meV, which is four spacings of the lower half of the modes. The modes have Bose–Einstein statistics, and the structure is frozen at every temperature. Anharmonicity, the long free paths of sound waves, any electrons' heat and a film's interfaces are left out.", "known_error": "It usually reads low, and it failed its check on films. For about 55 bulk oxide glasses at room temperature, it gave a median 0.8 of the measured value, and 0.65 to 1.1 for eight in ten. About a quarter of those were measured as diffusivities, which we multiplied by our own heat capacities. For 19 oxide and nitride films the median was 0.8 too, but that range was 0.5 to 1.6, and it predicted the changes between one laboratory's films no better than assuming none. In–Zn and In–Ga–Zn oxides read 0.45 to 0.75, and no oxide of Hf or Zr could be checked. Other temperatures are nearly unchecked, and the cold values can be much lower still, as Si₃N₄'s was at 100 K.", "at_300_k_w_per_m_k": 0.784, "along_x_y_and_z_at_300_k_w_per_m_k": [0.833, 0.769, 0.751], "by_temperature_w_per_m_k": {"100 K": 0.466, "150 K": 0.598, "200 K": 0.686, "250 K": 0.744, "300 K": 0.784, "400 K": 0.832, "500 K": 0.857, "600 K": 0.871}}, "dielectric_response": {"method": "Perturbation theory in r²SCAN+rVV10 by our DFT code, on a shifted 2×2×2 mesh, with the ions' part from the harmonic modes at Γ. One soft mode can dominate that part in a cell.", "known_error": "These weren't themselves checked against measurements. In 356 oxide cells both constants were a median 2% above those of a method in VASP, whose static constant erred by about 25% against measured oxides. That one was 1.6 to 1.8 times too high for five of nine films with much La or Zr, and only 0.4 to 0.6 of the four highest measured constants, those of Nb₂O₅, SrTa₂O₆, LaLuO₃ and a bismuth borate.", "electronic_dielectric_constant": 4.47, "static_dielectric_constant": 12.4, "mean_born_charges_e": {"In": 3.18, "O": -2.11, "Zn": 2.1}}, "notes_on_the_results": {"remarks": ["1 of the 6 melts showed Bragg peaks at first, and ended amorphous only when cooled again, faster."]}, "run_times": ["r²SCAN+rVV10 relaxation, perturbation theory with a field and Allen–Feldman sums in our DFT code (103 atoms): 916 s on 16 vCPUs (AMD EPYC)."]}